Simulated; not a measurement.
{"formula": "Sc3ZrAs4", "space_group": "Cmmm", "property": "plasma frequency and Fermi velocity", "method": {"name": "r²SCAN", "program": "The DFT code and BoltzTraP2 26.3.1", "known_error": "In our tests on 28 metals, its plasma frequencies missed the measured ones by 13% in the median and were mostly too high, most of all in the magnets Fe and FeSn, at 1.7 and 2.6 times the measured."}, "notes": ["BoltzTraP2 interpolated the bands from 504 irreducible k-points. The sums over the Fermi surface are at 300 K, without spin–orbit coupling. The plasma frequency is Drude's, unscreened. All electrons are taken to have one mean free path λ, which isn't calculated. Correlations that make electrons heavier are left out."], "structure": {"cell": {"a": 7.738, "b": 10.919, "c": 3.862}, "sites": [["Sc", "2a", 0, 0, 0], ["Sc", "4f", 0.25, 0.25, 0.5], ["Zr", "2b", 0.5, 0, 0], ["As", "4h", 0.2492, 0, 0.5], ["As", "4i", 0, 0.2498, 0]], "relaxed_in": "r²SCAN", "starting_structure": "a calculated one from the Alexandria database"}, "values": {"plasma_frequency_eV": 4.03, "rms_fermi_velocity_1e5_m_per_s": 7.35, "resistivity_times_mean_free_path_1e-16_ohm_m2": 22.4, "lowest_plasma_frequency_eV": 3.98, "highest_plasma_frequency_eV": 4.09, "resistivity_times_mean_free_path_along_best_axis_1e-16_ohm_m2": 21.9, "resistivity_times_mean_free_path_along_worst_axis_1e-16_ohm_m2": 22.9}, "ground_state": {"method": "r²SCAN", "program": "dft", "energy_above_hull_meV_per_atom": 1, "magnetic_order": "none"}, "notes_on_the_results": {"notes": ["The plasma frequency is 4.09 eV along c, 4.02 along b and 3.98 along a, with a root mean square of 4.03. On their own k-mesh, these sums have 0.24 states per eV and atom at the Fermi level.", "The resistivity times λ is 21.9 × 10⁻¹⁶ Ω m² along c, 22.5 along a and 22.9 along b, with a harmonic mean of 22.4."]}, "run_times": {"this_property": ["r²SCAN single point with band energies (8 atoms, 250 k-points, bands at 80 k-points): 16 s on 4 vCPUs (AMD EPYC).", "r²SCAN single point with band energies, 4 runs (8 atoms, 250 k-points): from 10 s (bands at 320 k-points) to 15 s (bands at 504 k-points) on 16 vCPUs (AMD EPYC), summing to 51 s.", "BoltzTraP2, band interpolation and Boltzmann transport, 3 runs (8 atoms, 6 bands): from 5 s (230 irreducible k-points) to 6 s (504 irreducible k-points) on 4 vCPUs (AMD EPYC), summing to 17 s.", "Together these used 16 vCPU-minutes."]}}